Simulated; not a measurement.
{"formula": "Sc2VTe4", "space_group": "Cm", "property": "electronic permittivity and Born charges", "method": {"name": "HSE06 perturbation theory, with the ions held, on the structure from r²SCAN+rVV10, in its magnetic order and averaged over that order's domains", "program": "dft", "known_error": "In our tests of HSE06 on 15 magnetic insulators, beside four in which it gave no value or didn't finish, the electronic permittivity was typically 6% from the measured one, and no crystal's mean error was much over 10%, except in two compounds of Eu, whose values were 20 and 51% too high."}, "notes": ["The indices and the reflectance, at normal incidence, hold well below the gap and above the vibrations, and the polarisability is by Clausius and Mossotti's relation. A single permittivity is a mean over directions, and the single index and the reflectance follow from the mean electronic permittivity. The principal indices are listed lowest first, and the birefringence is their spread.", "Tensors have x along a and y in the plane of a and b, and a Born tensor is that of the atom at its site's listed position, with a row for each direction of the field. An element's sites are numbered in the structure's order.", "The structure's stability wasn't tested in HSE06.", "The values leave out spin–orbit coupling.", "The remaining notes are on the crystal's structure and ground state.", "Without a U, the gap in r²SCAN+rVV10 of a compound with moments on an open d shell can be several times too narrow.", "With spin–orbit coupling a gap in r²SCAN+rVV10 is usually too narrow, so it needn't be nearer the real one than the gap without.", "r²SCAN+rVV10 can choose the wrong magnetic order, or give one to a crystal that really has none."], "caution": "Some of these results are doubtful; see the notes after them.", "values": {"electronic_permittivity": 10.5, "refractive_index": 3.24, "principal_refractive_indices": [3.1, 3.279, 3.325], "birefringence": 0.225, "reflectance_below_the_gap": 0.279, "electronic_polarisability_Å3_per_formula_unit": 34.8, "electronic_permittivity_tensor": [[10.2, 0, 0.7], [0, 10.8, 0], [0.7, 0, 10.4]], "born_charges_e": [{"site": "Sc1", "mean": 3.51, "tensor": [[2.98, 0, -0.24], [0, 4.14, 0], [0.01, 0, 3.41]]}, {"site": "Sc2", "mean": 4.09, "tensor": [[4.06, 0, 1.64], [0, 3.96, 0], [1.26, 0, 4.26]]}, {"site": "V", "mean": 0.87, "tensor": [[0.59, 0, -0.19], [0, 1.01, 0], [-0.21, 0, 1.01]]}, {"site": "Te1", "mean": -1.71, "tensor": [[-1.45, 0, -0.42], [0, -1.02, 0], [-0.45, 0, -2.67]]}, {"site": "Te2", "mean": -2.11, "tensor": [[-0.89, 0, -0.79], [0, -2.27, 0], [-0.65, 0, -3.16]]}, {"site": "Te3", "mean": -2.46, "tensor": [[-2.58, 0, -0.26], [0, -3.18, 0], [-0.1, 0, -1.61]]}, {"site": "Te4", "mean": -2.19, "tensor": [[-2.69, 0, 0.27], [0, -2.63, 0], [0.14, 0, -1.24]]}]}, "structure": {"cell": {"a": 14.959, "b": 4.059, "c": 7.108, "beta": 117.18}, "sites": [["Sc", "2a", 0, 0, 0], ["Sc", "2a", 0.2602, 0, 0.2872], ["V", "2a", 0.5125, 0, 0.5727], ["Te", "2a", 0.139, 0, 0.8323], ["Te", "2a", 0.3717, 0, 0.7386], ["Te", "2a", 0.6246, 0, 0.3267], ["Te", "2a", 0.8949, 0, 0.2702]], "relaxed_in": "r²SCAN+rVV10", "starting_structure": "a calculated one, made by putting other elements into a structure from the Materials Project or the Crystallography Open Database and relaxing it with the learned potential PET-OMat"}, "ground_state": {"method": "r²SCAN+rVV10", "program": "dft", "energy_above_hull_meV_per_atom": 11, "magnetic_order": "antiferromagnetic"}, "notes_on_the_results": {"notes": ["Those differ slightly, which adds to the error of any difference between the runs, and can by itself fail a check.", "The field's first k-mesh was too coarse, so HSE06's response is from a finer one.", "Where the gap without exact exchange is narrow or closed, as it is here, HSE06's electronic permittivity can be far off."]}, "run_times": {"this_property": ["HSE06 single point (14 atoms, 3×3×3 k-mesh, spin-polarised): 66 s on 16 vCPUs (AMD EPYC).", "HSE06 DFPT permittivity and Born charges with their ground state (14 atoms, 3×3×3 k-mesh, spin-polarised): 64 min on 32 vCPUs (AMD EPYC).", "PBEsol+U single point, 4 runs (14 atoms, spin-polarised): from 13 s (18 k-points, light settings) to 39 s (36 k-points) on 4 vCPUs (AMD EPYC), summing to 97 s.", "PBEsol+U single point (14 atoms, 120 k-points, spin-polarised): 35 s on 16 vCPUs (AMD EPYC).", "PBEsol+U search for the lowest filling of the orbitals, 2 runs (14 atoms, 8 k-points, spin-polarised, light settings): 8 to 16 s each on 4 vCPUs (AMD EPYC).", "PBEsol+U single point with band energies, 2 runs (14 atoms, 120 k-points, spin-polarised): 43 s (bands at 59 k-points) and 49 s (bands at 203 k-points) on 16 vCPUs (AMD EPYC).", "HSE06 DFPT permittivity and Born charges with their ground state (14 atoms, 100 k-points, further k-points of its own for the field's response, spin-polarised): 97 min on 32 vCPUs (AMD EPYC).", "Together these used 87 vCPU-hours."]}}